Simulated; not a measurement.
{"formula": "Sb", "space_group": "R-3m", "property": "sound speeds, the Debye temperature, and rough estimates of the thermal conductivity", "method": {"name": "Christoffel's equation for sound, starting from the crystal as relaxed in BLYP", "program": "dft", "in_general": "The elastic constants, from strained cells in the ground state's own method, give the speeds and the Debye temperature. Cahill's model gives the conductivity of a glass, and Slack's formula a rough one for the crystal, with no scattering calculated and the anharmonicity guessed from Poisson's ratio. In our test on 51 measured crystals, with r²SCAN's elastic constants, Slack's was typically off by a factor of 2.6, either way. The ground state's own program gives the stresses. Our own scripts fit the elastic constants to them, and apply the published formulas."}, "caution": "Some of these results are doubtful; see the notes after them.", "values": {"longitudinal_sound_speed_of_a_polycrystal_in_km/s": null, "shear_sound_speed_of_a_polycrystal_in_km/s": null, "Debye_mean_of_the_sound_speeds_in_km/s": null, "highest_sound_speed_in_any_direction_in_km/s": null, "lowest_sound_speed_in_any_direction_in_km/s": null, "acoustic_impedance_of_a_polycrystal_in_MRayl": null, "Debye_temperature_from_the_elastic_constants_in_K": null, "least_lattice_thermal_conductivity_at_300_K_by_Cahill's_model_in_W/(m_K)": null, "lattice_thermal_conductivity_at_300_K_by_Slack's_formula_in_W/(m_K)": null}, "structure": {"cell": {"a": 4.255, "c": 31.653}, "sites": [["Sb", "6c", 0, 0, 0.1922]], "relaxed_in": "BLYP", "starting_structure": "a measured one from the Crystallography Open Database"}, "notes_on_the_results": {"notes": ["Sound, from the elastic constants by the DFT code's BLYP: there are no speeds to give.", "Elastic constants in GPa (atoms relaxed under strains of about 1%, x along a and y in the plane of a and b): C₁₁ = 27.3, C₁₂ = 5.7, C₁₃ = 0.0, C₃₃ = 0.2, C₄₄ = 0.1, C₁₄ = 0.0.", "Hill's mean would give a bulk modulus of 3.8 GPa and a shear modulus of 2.8 GPa. Those may be far off, and don't count as results, since the strain ε₃ costs too little to tell whether the crystal is mechanically stable."], "on_the_method": {"caveats": ["Its layers, chains or molecules are all but unbound in this functional, so its volume probably depends on where the relaxation stopped."]}}, "run_times": {"this_calculation": ["BLYP relaxation in a fixed cell for the elastic constants, 4 runs (2 atoms, 121 k-points): from 6 s (cell with vacuum, 3 steps) to 8 s (4 steps) on 4 vCPUs (Intel Xeon), summing to 30 s."]}}